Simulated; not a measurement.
{"formula": "Bi2O2Se", "space_group": "C2/c", "property": "lattice thermal conductivity", "of": {"temperature_K": 300}, "method": {"name": "the phonons' Boltzmann equation with three-phonon, four-phonon and isotope scattering, and wave-like tunnelling between branches, on forces from r²SCAN+rVV10", "program": "The DFT code, phono3py 4.13 and FourPhonon 1.3, with our own scripts for the force constants", "known_error": "Our test against measurement left out runs that failed such a check."}, "notes": ["The crystal is taken as perfectly ordered, and any mixing of its elements on one kind of site, as in a solid solution, would usually lower the conductivity, and greatly if their masses differ widely.", "Wavevectors q are in the reciprocal axes of the conventional cell.", "The vibrations are calculated without spin–orbit coupling, which can shift them with such heavy atoms.", "The remaining notes are on the crystal's structure and ground state.", "Without spin–orbit coupling, the gap in r²SCAN+rVV10 of a compound of Pb, Bi or Po can be far wider than the real one, as it is in PbTe and Bi₂Te₃.", "With spin–orbit coupling a gap in r²SCAN+rVV10 is usually too narrow, so it needn't be nearer the real one than the gap without."], "caution": "Some of these results are doubtful; see the notes after them.", "values": {"conductivity_W_per_m_K": null}, "structure": {"cell": {"a": 9.985, "b": 6.789, "c": 6.963, "beta": 123.51}, "sites": [["Bi", "8f", 0.1355, 0.1845, 0.1679], ["O", "8f", 0.1146, 0.0965, 0.4808], ["Se", "4e", 0, 0.576, 0.25]], "relaxed_in": "r²SCAN+rVV10", "starting_structure": "a calculated one from the Alexandria database"}, "ground_state": {"method": "r²SCAN+rVV10", "program": "dft", "energy_above_hull_meV_per_atom": 127, "magnetic_order": "none"}, "notes_on_the_results": {"notes": ["The conductivity isn't settled, since much of the heat would pass by tunnelling between modes, which this method overestimates in a crystal of weakly bound layers, chains or molecules.", "The solution itself came to 1.12 W/(m K), as a mean over directions. That and the figures below may be far off, and count as no values. The force constants were fitted to the forces in 142 randomly displaced supercells, with Born charges found by perturbation theory with r²SCAN.", "By direction, the solution came to 1.05 W/(m K) along a, 0.84 along b and 1.59 along c, and its principal values are 0.84, 0.92 and 1.60. The lowest lies along b. The lowest isn't settled, since much of it is tunnelling between modes, which this method overestimates across weakly bound layers or chains.", "The heat capacity is 1.91 MJ/(m³ K). In displacements as large as classical thermal motion's, the cubic forces are 18% of the harmonic ones. The strongest bonds set that figure, which says little of a loosely held atom. Over all the modes, most of which carry little heat, the phonons' widths are on average 7.2% of their frequencies. Four-phonon collisions make 13% of the scattering of those that carry the heat.", "Half of the heat is carried by phonons below 41 cm⁻¹, and nine tenths below 158, in a spectrum that reaches 536. Half is carried by free paths of over 3.0 nm, in modes that hold 4.2% of the heat capacity. Half is carried by phonons that are faster than 1.4 km/s, and half by those that live longer than 2.6 ps. These medians follow whichever modes still carry the heat, so more scattering can raise them.", "By frequency, in steps of 50 cm⁻¹ from zero, the shares of the heat are 57, 20, 12, 2, 2, 2 and 2%, with 4% above 350. By branch, counted from the lowest at each wavevector, the first 6 carry 16, 23, 19, 4, 4 and 3%, and the other 24 together 33%.", "These are the 8 modes with the largest shares of the heat on this mesh of 810 wavevectors, each with its number of equivalent wavevectors, its frequency, speed and lifetime, and their joint share: branch 3 at q = (0, 0, 1/9), ×2, 22 cm⁻¹, 3.6 km/s, 16 ps, 2.4%; branch 2 at q = (0, 0, 1/9), ×2, 12 cm⁻¹, 1.9 km/s, 42 ps, 1.8%; branch 3 at q = (1/5, 0, −1/9), ×2, 20 cm⁻¹, 3.2 km/s, 13 ps, 1.7%; branch 2 at q = (1/5, 0, −1/9), ×2, 13 cm⁻¹, 1.9 km/s, 32 ps, 1.5%; branch 2 at q = (1/5, 1/9, −1/9), ×4, 16 cm⁻¹, 1.9 km/s, 20 ps, 1.4%; branch 3 at q = (0, 1/9, 0), ×2, 18 cm⁻¹, 3.1 km/s, 13 ps, 1.3%; branch 3 at q = (1/5, 0, 0), ×2, 23 cm⁻¹, 2.6 km/s, 14 ps, 1.2%; branch 3 at q = (0, 1/9, 1/9), ×4, 28 cm⁻¹, 3.2 km/s, 5.9 ps, 1.2%. The modes nearest Γ also stand for the longer waves that the mesh misses, so their shares, and those of the lowest frequencies, depend on the mesh.", "It would be 12% higher without four-phonon scattering, the same with one isotope of each element, and the same by relaxation times, which treat every collision as resisting the flow. Tunnelling between modes gives 28% of it, or 0.31 W/(m K), which is left out of the shares of the heat above. Our own correction for the longest sound waves, which phono3py's mesh samples poorly, gives 7% of the conductivity. In grains of 100 nm, whose walls scatter every phonon, it is 1.04 W/(m K), or 93% as much. Of the heat in those grains, tunnelling aside, half is carried below 47 cm⁻¹ and nine tenths below 203, and the lowest three branches carry 52%. Tunnelling isn't calculated again for the mean values without four-phonon scattering, with one isotope of each element and in grains, but is held at 0.31 W/(m K).", "By the fitted force constants, the lowest optical mode at Γ is 52 cm⁻¹, with 79% of its kinetic energy on Bi and 19% on Se; and the lowest mode of the waves that double the cell, at the zone-boundary point q = (1, 0, 0), is 27 cm⁻¹, with 69% of its kinetic energy on Bi and 24% on Se. Under 40 cm⁻¹ the fit can be off by tens of cm⁻¹, and can hide a weak instability.", "At 300 K its phonons are strongly damped. Heat then also shifts their frequencies, which is left out, and can change the value by a third or more.", "A separate calculation of its harmonic spectrum, by frozen waves, found no imaginary mode at its own wavevectors.", "The remaining notes are on the crystal's structure and ground state.", "The crystal lies 127 meV per atom above another structure of this formula, one from the Materials Project in space group I4/mmm."]}, "run_times": {"this_property": ["Drawing of randomly displaced supercells: 1 s on 4 vCPUs (Intel Xeon).", "r²SCAN+rVV10 single point, 144 runs: from 8 s (30 atoms, 12 k-points) to 29 s (50 atoms, 12 k-points) on 16 vCPUs, summing to 36 min.", "r²SCAN+rVV10 single point, 2 runs (30 atoms, 9 k-points): 19 to 21 s each on 4 vCPUs (AMD EPYC).", "r²SCAN DFPT permittivity and Born charges with their ground state (10 atoms, 80 k-points, further k-points of its own for the field's response): 47 s on 16 vCPUs (AMD EPYC).", "phono3py and FourPhonon, phonon Boltzmann transport with three-phonon scattering and randomly sampled four-phonon processes, after a fit of force constants to given forces (10 atoms, 810 three-phonon q-points): 4.2 min on 16 vCPUs (Intel Xeon).", "Together these used 11 vCPU-hours."]}}